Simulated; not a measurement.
{"formula": "IrGa3", "space_group": "Cmcm", "property": "relaxed structure and formation energy", "method": {"name": "r²SCAN", "program": "our DFT code", "known_error": "On alloys and other crystals with few anions or none in our tests, it missed measured formation enthalpies by 0.05 eV per atom and volumes by 1.5% on average. Its competing phases and elements may have used any of our builds. Put on one zero, their energies agreed within 0.13 meV per atom in nine of ten, but about one magnetic run in fifty ended in another state."}, "notes": ["A learned potential took the relaxation's first steps, and DFT finished it. No distortion of lower symmetry was looked for, except any that an order of spins or orbitals brings, so the crystal may be unstable against one.", "The values with spin–orbit coupling rest on a further run, with no atom moved. All the others leave it out. In our tests on six compounds, our DFT code and VASP differed by 0.01 eV per atom on average in the coupling's effect on the formation energy.", "The hull is built from a list of measured and predicted phases of these elements, in the same method. Most of those were relaxed by a learned potential and then loosely by DFT, which in a few left the potential's cell as it was.", "In our tests the cohesive energies of 22 transition metals missed by 0.4 eV per atom on average, and a compound carries its elements' errors in proportion.", "The states at the Fermi level are averaged over about 0.1 eV.", "A label such as Ga1 counts that element's sites, in the structure's order.", "The formation energy is relative to fcc Ir and α-Ga."], "structure": {"cell": {"a": 3.582, "b": 8.849, "c": 8.109}, "sites": [["Ir", "4c", 0, 0.2249, 0.25], ["Ga", "4c", 0, 0.9403, 0.25], ["Ga", "8f", 0, 0.3593, 0.5405]], "relaxed_in": "r²SCAN", "before_relaxation": {"source": "a calculated one from the Alexandria database", "space_group": "Cmcm", "cell": {"a": 3.462, "b": 9.068, "c": 8.38}, "sites": [["Ir", "4c", 0, 0.2286, 0.25], ["Ga", "4c", 0, 0.946, 0.25], ["Ga", "8f", 0, 0.3618, 0.5388]]}}, "values": {"formation_energy_eV_per_atom": -0.386, "energy_above_hull_meV_per_atom": 21, "cohesive_energy_eV_per_atom": 4.3, "band_gap_eV": 0.0, "states_at_fermi_level_per_eV_per_atom": 0.3, "unenhanced_sommerfeld_coefficient_mJ_per_K2_per_mol_of_atoms": 0.72, "density_g_per_cm3": 10.37, "volume_Å3_per_atom": 16.06, "magnetic_order": "none", "formation_energy_with_spin_orbit_eV_per_atom": -0.375, "band_gap_with_spin_orbit_eV": 0.0, "states_at_fermi_level_with_spin_orbit_per_eV_per_atom": 0.31, "dimensions_of_bonding": 3, "is_polar": false, "nearest_neighbours_Å": {"Ir–Ga": 2.52, "Ga–Ga": 2.57}, "neighbours": {"Ir": "9 Ga at 2.52 to 2.64 Å", "Ga1": "3 Ir (1 at 2.52 and 2 at 2.62 Å) and 10 Ga (8 at 3.04 and 2 at 3.15 Å)", "Ga2": "8 Ga at 2.57 to 3.15 Å and 3 Ir (2 at 2.58 and 1 at 2.64 Å)"}, "shortest_distances_of_other_pairs_Å": {"Ir–Ir": 3.58}, "lowest_mixture_of_other_formulas": [{"formula": "Ir4Ga9", "space_group": "I4_1/acd", "share_of_atoms": 0.542, "formation_energy_eV_per_atom": -0.486, "structure_is_by_analogy": true}, {"formula": "Ir2Ga9", "space_group": "Pc", "share_of_atoms": 0.458, "formation_energy_eV_per_atom": -0.312, "structure_is_from": "the Materials Project"}], "energy_above_that_mixture_meV_per_atom": 21}, "measured": ["Measured on IrGa3 (P42/mnm): formation enthalpy -165 kJ/mol (298 K, direct synthesis calorimetry)."], "notes_on_the_results": {"notes": ["Another structure of this formula, one built by analogy with a form of IrIn₃, in space group Pnma, lies 13 meV per atom below the crystal. That structure has a formation energy of −0.398 eV per atom and 16.2 Å³ per atom, and is listed with 16 atoms in its primitive cell. On its own mesh of k-points, that structure's gap is zero in r²SCAN.", "Another structure of this formula, one from the Materials Project in space group P4_2/mnm, lies 10 meV per atom above the crystal.", "The relaxed crystal is itself among the listed phases, one built by analogy with a form of RhGa₃.", "No lower state came from starting with parallel or opposed spins."]}, "run_times": {"relaxation_and_ground_state": ["The learned potential PET-MAD, first guess at the structure, which DFT may not use (8 atoms): 23 s on 4 vCPUs (Intel Xeon).", "Our DFT code, r²SCAN single point, 7 runs (8 atoms): from 11 s (80 k-points, spin-polarised) to 31 s (240 k-points, spin-polarised, light settings) on 4 vCPUs (Intel Xeon), summing to 2.6 min.", "Our DFT code, r²SCAN single point, 4 runs (16 atoms, spin-polarised, light settings): from 7 s to 21 s (both of those: 144 k-points) on 16 vCPUs, summing to 53 s.", "Our DFT code, r²SCAN relaxation, 2 runs (8 atoms): 24 s (640 k-points, 6 steps) and 27 s (324 k-points, 8 steps) on 16 vCPUs (Intel Xeon).", "Our DFT code, r²SCAN single point with band energies (8 atoms, 384 k-points, bands at 292 k-points): 11 s on 16 vCPUs (Intel Xeon).", "Our DFT code, r²SCAN single point with density of states (8 atoms, 192 k-points, 1,536-point k-mesh for the density of states): 12 s on 16 vCPUs (Intel Xeon).", "Our DFT code, r²SCAN+SOC single point with density of states (8 atoms, 192 k-points, 1,536-point k-mesh for the density of states): 16 s on 16 vCPUs (AMD EPYC).", "Together these used 50 vCPU-minutes."]}}